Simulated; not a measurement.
{"material": "I4/mmm SrGa₄(103) on I4/mcm Mo₂B(101)", "family": "joints between two conductors", "design": {"substrate": "Mo2B", "film": "SrGa4", "fit": 1}, "method": "One abrupt interface between two stoichiometric slabs in vacuum, at 0 K, with the film strained to the substrate. Indices are on the axes of each space group's standard setting. Each crystal was relaxed beforehand in r²SCAN+rVV10 in VASP. The learned potential PET-MAD ranked its faces and endings, and with D3 chose the arrangement, and but for magnetic metals and some other magnets set the film's thinning and inner displacements and each slab's far face, which DFT holds as they are. r²SCAN+rVV10 in our DFT code (PAW, 480 eV, dipole correction) relaxed up to 6 Å on each side of the interface, and the same atoms of each slab alone, for up to three pairs of endings. The values are those of the pair with the highest work of separation less the cost of its two cuts, which is the potential's less what the bare slabs gain in DFT.", "check_against_measurements": {"summary": "The works were compared with published values for 30 pairs. The 6 pairs of solid elements, whose values rest on estimated surface energies, were 0.27 J/m² off (root mean square), but the 24 of a metal on a carbide, nitride or boride, mostly measured as liquid drops and then raised by 28% (the median by which the solid metals' calculated surface energies exceed their liquids' measured surface tensions), were 1.3 J/m² too high on average, and their differences hardly beat predicting none (1.15 against 1.26 J/m²). The work functions of 41 faces, nearly all of elements, were 0.31 eV off, and 0.11 eV too low on average. Works between other compounds, and the distance, are unchecked. About a fifth of the library was added after this comparison: most of its magnets, ordered alloys and semimetals, every crystal of over 24 atoms, and those with Pr, Nd or a noble gas.", "properties": {"work of separation": {"bar": "missed, with an error in a change of 1.18 J/m², against a bar of 0.45 and 1.44 for predicting no change", "least_change_taken_as_resolved": "1.45 J/m²"}, "contact potential": {"bar": "missed, with an error in a change of 0.41 eV, against a bar of 0.30 and 0.82 for predicting no change", "least_change_taken_as_resolved": "0.45 eV"}}}, "warnings": ["Nothing tests how far the two crystals would react in time, or whether this interface could be grown. Other faces, endings or oxygen contents can give very different values."], "substrate": {"formula": "Mo2B", "space_group": "I4/mcm", "lattice_lengths_A": [5.533, 5.533, 4.753], "face": "(101)", "cells_in_the_ending": 1, "outer_planes_before_relaxing": "MoB, Mo at 0.6 Å, MoB at 1.9 Å, Mo at 2.4 Å", "on_the_relaxed_bare_face": "each element's outermost atom lies at a depth of 0.0 Å for Mo and 0.3 Å for B", "bare_work_function_eV": 4.1}, "film": {"formula": "SrGa4", "space_group": "I4/mmm", "lattice_lengths_A": [4.405, 4.405, 10.643], "face": "(103)", "cells_in_the_ending": 1, "outer_planes_before_relaxing": "Ga₂, Sr at 0.7 Å, Ga₂ at 1.2 Å, Ga₂ at 2.9 Å", "on_the_relaxed_bare_face": "each element's outermost atom lies at a depth of 0.0 Å for Ga and 0.6 Å for Sr", "note": "The lattice lengths are the unstrained crystal's, and the bare levels the strained film's.", "bare_work_function_eV": 3.97}, "fit": "1 cell of SrGa₄(103) on 2 of Mo₂B(101), with [010] along [1-1-1], in 40.4 Å² and 67 atoms; the film is strained by +5.0% and +2.9% in the plane and −1.8% along its normal", "values": {"work_of_separation_J_per_m2": 3.22, "shortest_distance_across_A": 2.51, "contact_potential_eV": -0.14}, "standard_errors": {}, "definitions": {"work_of_separation_J_per_m2": "The energy to part the interface into two relaxed slabs, with the film still strained.", "shortest_distance_across_A": "The shortest distance between an atom of the substrate and one of the film.", "contact_potential_eV": "The film's work function less the substrate's, on the bare faces that join."}, "search": ["the learned potential PET-MAD, with D3's dispersion, relaxed 32 placings, and has a work of separation of 3.17 J/m² for this one", "Mo₂B ends, before relaxing and in one cell of its face, in MoB, Mo at 0.6 Å, MoB at 1.9 Å, Mo at 2.4 Å", "SrGa₄ ends, before relaxing and in one cell of its face, in Ga₂, Sr at 0.7 Å, Ga₂ at 1.2 Å, Ga₂ at 2.9 Å"], "other_endings": [], "bonding": "shortest distance across 2.51 Å (Ga–B, the film's atom first); contacts within 1.17 times their covalent radii and 0.7 Å of both atoms' shortest: Ga–Mo 29.7 per nm² at 2.52–3.12 Å, Sr–B 2.5 per nm² at 2.80 Å, Sr–Mo 5.0 per nm² at 3.21–3.43 Å", "structure": {"cell_A": [[4.578, 0.0, 0.0], [-2.11, 8.817, 0.0], [0.0, 0.0, 38.4]], "symbols": "Mo B Mo Mo B Mo Mo B Mo Mo B Mo Mo B Mo Mo B Mo Mo B Mo Mo B Mo Mo B Mo Mo B Mo Mo B Mo Mo B Mo Mo B Mo Mo B Mo Ga Ga Sr Ga Ga Ga Ga Sr Ga Ga Ga Ga Sr Ga Ga Ga Ga Sr Ga Ga Ga Ga Sr Ga Ga", "substrate_atoms": 42, "positions_from_the_learned_potential_A": [[2.29, 3.89, 7.0], [2.04, 1.58, 7.3], [-0.16, 2.23, 7.43], [3.3, 0.14, 8.61], [1.06, 0.85, 8.82], [2.13, 2.87, 9.25], [-0.2, 2.12, 10.42], [0.9, 4.17, 10.8], [2.0, 0.37, 11.01], [2.03, 2.72, 12.23], [-0.26, 3.28, 12.52], [4.24, 0.92, 12.81], [1.92, 0.32, 14.03], [3.14, 2.41, 14.24], [0.83, 2.91, 14.62], [4.07, 0.87, 15.77], [1.71, 1.36, 16.22], [3.02, 3.41, 16.4], [0.7, 2.89, 17.72], [0.72, 0.59, 17.65], [2.95, 0.94, 18.06], [-1.06, 8.29, 7.0], [-1.3, 5.99, 7.3], [1.07, 6.64, 7.43], [-0.05, 4.54, 8.61], [2.29, 5.26, 8.82], [-1.21, 7.27, 9.25], [1.04, 6.53, 10.42], [2.13, 8.58, 10.8], [3.23, 4.78, 11.01], [-1.31, 7.13, 12.23], [0.97, 7.68, 12.52], [0.89, 5.33, 12.81], [3.16, 4.73, 14.05], [-0.2, 6.8, 14.24], [2.06, 7.3, 14.61], [0.75, 5.27, 15.79], [3.0, 5.75, 16.26], [-0.33, 7.81, 16.37], [1.95, 7.32, 17.63], [2.0, 4.99, 17.68], [-0.31, 5.45, 18.21], [0.6, 7.42, 31.4], [2.8, 1.19, 31.39], [0.54, 3.74, 30.84], [2.88, 6.42, 30.58], [0.49, 0.25, 30.2], [2.77, 2.07, 28.81], [2.85, 4.78, 28.56], [0.61, 7.42, 28.07], [0.47, 1.22, 27.75], [0.55, 3.87, 27.48], [2.85, 5.73, 26.08], [-1.66, 8.42, 25.82], [2.79, 2.2, 25.43], [0.55, 4.81, 25.05], [0.61, 7.49, 24.78], [0.43, 0.54, 23.48], [0.5, 3.29, 23.01], [2.91, 5.9, 22.81], [0.58, 8.45, 22.32], [2.77, 2.4, 22.08], [0.63, 4.13, 20.52], [0.38, 7.61, 19.76], [0.45, 0.87, 20.47], [2.98, 3.24, 19.28], [2.26, 5.91, 19.81]], "relaxed_positions_A": [[2.29, 3.89, 7.0], [2.04, 1.58, 7.3], [-0.16, 2.23, 7.43], [3.3, 0.14, 8.61], [1.06, 0.85, 8.82], [2.13, 2.87, 9.25], [-0.2, 2.12, 10.42], [0.9, 4.17, 10.8], [2.0, 0.37, 11.01], [2.03, 2.72, 12.23], [-0.26, 3.28, 12.52], [4.24, 0.92, 12.81], [1.93, 0.32, 14.04], [3.15, 2.41, 14.25], [0.83, 2.9, 14.63], [4.1, 0.87, 15.8], [1.73, 1.37, 16.23], [3.04, 3.42, 16.42], [0.73, 2.9, 17.73], [0.75, 0.6, 17.7], [2.98, 0.92, 18.07], [-1.06, 8.29, 7.0], [-1.3, 5.99, 7.3], [1.07, 6.64, 7.43], [-0.05, 4.54, 8.61], [2.29, 5.26, 8.82], [-1.21, 7.27, 9.25], [1.04, 6.53, 10.42], [2.13, 8.58, 10.8], [3.23, 4.78, 11.01], [-1.31, 7.13, 12.23], [0.97, 7.68, 12.52], [0.89, 5.33, 12.81], [3.17, 4.73, 14.05], [-0.18, 6.81, 14.24], [2.07, 7.31, 14.63], [0.77, 5.26, 15.78], [3.01, 5.75, 16.25], [-0.33, 7.82, 16.39], [1.93, 7.31, 17.65], [2.02, 5.0, 17.7], [-0.28, 5.46, 18.15], [0.61, 7.46, 31.52], [2.81, 1.23, 31.51], [0.55, 3.78, 30.96], [2.89, 6.46, 30.7], [0.5, 0.29, 30.32], [2.78, 2.11, 28.93], [2.86, 4.83, 28.68], [0.62, 7.47, 28.19], [0.48, 1.27, 27.87], [0.56, 3.91, 27.6], [2.87, 5.78, 26.2], [-1.65, 8.47, 25.94], [2.8, 2.25, 25.55], [0.56, 4.85, 25.17], [0.62, 7.53, 24.9], [0.46, 0.55, 23.53], [0.52, 3.36, 23.03], [2.88, 5.92, 22.96], [0.62, 8.48, 22.43], [2.81, 2.41, 22.18], [0.71, 4.3, 20.52], [0.51, 7.42, 19.98], [0.52, 0.86, 20.48], [2.99, 3.27, 19.3], [2.6, 6.03, 19.92]], "largest_force_eV_per_A": 0.024}, "run_times": ["structure search with the learned potential PET-MAD and D3 (67 atoms): 169 s on 16 vCPUs (AMD EPYC).", "r²SCAN+rVV10 relaxation of a slab in our DFT code, 3 runs (25 to 67 atoms): 43 to 129 s each on 16 vCPUs (AMD EPYC).", "r²SCAN+rVV10 single point of a slab in our DFT code, 3 runs (25 to 67 atoms): 30 to 172 s each on 16 vCPUs (AMD EPYC)."]}